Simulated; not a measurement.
{"formula": "Zr6CuSn2", "space_group": "P-62m", "property": "orbital make-up of the electronic states", "method": {"name": "r²SCAN, with Löwdin's projections of the states", "program": "our DFT code", "known_error": "In our tests on 61 crystals, our DFT code and VASP agreed within 0.05 eV on a centre and 1 point on a share nine times in ten, but another choice of orbitals often changes a share by 10 to 60% of itself, and typically moves a centre by 0.1 eV, or by 0.3 for an early metal's d and 0.7 for a metal's p."}, "notes": ["Our DFT code projects the states on free atoms' orbitals, made orthogonal by Löwdin's method, and our own script averages over energy, so counts and shares are approximate.", "A shell's centre is the mean energy of the middle 80% of its filled states, over all its element's atoms, and its marks are the means around their 10% and 90% points. Its count includes its share of the bonds, so a formally empty shell has one too.", "Energies are from the Fermi level, and states are counted down to −12 eV, or −17 for Zr 4d, Sn 5s and Sn 5p. A shell may have gaps between its marks, so its centre is a mean and needn't be a level. Weight in a distant band can pull a mark far out, and the centre too.", "Densities of states are of both spins, and are converged to about 5%, except beside narrow peaks and in dips. Those at the Fermi level are averaged over about 0.1 eV, so beside a steep edge they take in its tail.", "The rest of the states lies in shells that aren't named, such as most elements' outer s, or in no orbital, as between the atoms. Most metals' empty p shells aren't projected on, so their neighbours' counts and shares take in part of that weight.", "These states are calculated without spin–orbit coupling, which would split Sn 5p."], "structure": {"cell": {"a": 7.834, "c": 3.696}, "sites": [["Zr", "3f", 0.3989, 0, 0], ["Zr", "3g", 0.754, 0, 0.5], ["Cu", "1a", 0, 0, 0], ["Sn", "2d", "1/3", "2/3", 0.5]], "relaxed_in": "r²SCAN", "starting_structure": "a calculated one from the Alexandria database"}, "values": {"filled_shells": {"Zr 4d": {"electrons_per_atom": 3.1, "centre_eV": -1.33, "lower_mark_eV": -4.0, "upper_mark_eV": -0.2}, "Cu 3d": {"electrons_per_atom": 9.5, "centre_eV": -3.75, "lower_mark_eV": -4.0, "upper_mark_eV": -3.2}, "Sn 5s": {"electrons_per_atom": 1.3, "centre_eV": -7.72, "lower_mark_eV": -8.6, "upper_mark_eV": -5.1}, "Sn 5p": {"electrons_per_atom": 3.1, "centre_eV": -2.46, "lower_mark_eV": -4.1, "upper_mark_eV": -0.7}}, "states_at_the_fermi_level_per_eV_per_atom": 0.86, "mean_states_per_eV_per_atom_in_ranges_from_the_fermi_level": {"−1.5 to 0 eV": 1.14, "−0.3 to 0 eV": 1.32, "0 to 0.3 eV": 0.8, "0 to 1.5 eV": 0.77}, "shares_at_the_fermi_level_percent": {"Zr 4d": 82, "Sn 5p": 5, "Cu 3d": 2, "the rest": 10}, "states_at_the_fermi_level_per_eV_per_atom_of_its_element": {"Zr 4d": 1.06, "Cu 3d": 0.18, "Sn 5s": 0.008, "Sn 5p": 0.2}}, "ground_state": {"method": "r²SCAN", "program": "our DFT code", "energy_above_hull_meV_per_atom": 12, "magnetic_order": "none"}, "notes_on_the_results": {"notes": ["Within 1.5 eV of the Fermi level the density of states, per eV and atom and averaged over about 0.1 eV, is highest (1.76) at −0.30 eV. It stays above half of that from −1.08 to −0.03 eV. Within 1.5 eV of the Fermi level it is lowest (0.38) at +0.65 eV."]}, "run_times": {"this_property": ["Our DFT code, r²SCAN single point with density of states (9 atoms, 360 k-points, 1,800-point k-mesh for the density of states): 25 s on 16 vCPUs (AMD EPYC)."]}}